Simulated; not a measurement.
{"formula": "TiRuOsSi", "space_group": "F-43m", "property": "effective masses", "method": {"name": "r²SCAN without spin–orbit coupling or phonons, as the bare bands' conductivity masses, averaged over each edge's carriers at 300 K", "program": "The DFT code and BoltzTraP2 26.3.1", "known_error": "Our tests don't cover masses that fail their checks, or that are from a gap under 0.1 eV."}, "notes": ["Carrier masses, by BoltzTraP2 on the DFT code's bands in r²SCAN without spin–orbit coupling, whose gap is 0.09 eV. They are averaged over the carriers in all of a band edge's valleys at 300 K, with one relaxation time. The figures in these notes are only a guide, and aren't given as values.", "The remaining notes are on the crystal's structure and ground state.", "In an intermetallic compound, boride, carbide or silicide of a transition metal, the gap in r²SCAN can be too wide as well as too narrow."], "caution": "Some of these results are doubtful; see the notes after them.", "structure": {"cell": {"a": 5.983}, "sites": [["Ti", "4a", 0, 0, 0], ["Ru", "4c", 0.25, 0.25, 0.25], ["Os", "4d", 0.75, 0.75, 0.75], ["Si", "4b", 0.5, 0.5, 0.5]], "relaxed_in": "r²SCAN", "starting_structure": "a calculated one from the Open Quantum Materials Database"}, "values": {"electron_mass_mₑ": null, "hole_mass_mₑ": null}, "ground_state": {"method": "r²SCAN", "program": "dft", "energy_above_hull_meV_per_atom": 0, "magnetic_order": "none"}, "notes_on_the_results": {"notes": ["Electrons, whose edge lies at X: 0.44 mₑ in all directions. Their density-of-states mass, with all bands and valleys, is 0.92 mₑ. At the edge's own wavevector, the next band lies 0.81 eV higher. Among the states within 0.1 eV of the edge, that vertical distance falls to about 0.71 eV.", "Holes, whose edge lies at Γ: 0.27 mₑ in all directions. Their density-of-states mass, with all bands and valleys, is 0.56 mₑ. Three bands meet at the edge, to within 5 meV.", "With a gap under 0.1 eV the masses are unsure, since a slight error in the levels could close it, or change a light mass greatly."]}, "run_times": {"this_property": ["r²SCAN single point with band energies, 6 runs (4 atoms, 9×9×9 k-mesh): from 4 s (bands at 45 k-points) to 9 s (bands at 320 k-points) on 4 vCPUs (AMD EPYC), summing to 37 s.", "BoltzTraP2, band interpolation and Boltzmann transport (4 atoms, 4 bands, 221 irreducible k-points): 20 s on 4 vCPUs (Intel Xeon).", "Together these used 3.8 vCPU-minutes."]}}